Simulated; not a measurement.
{"formula": "Sc6CuP2", "space_group": "P-62m", "property": "plasma frequency and Fermi velocity", "method": {"name": "r²SCAN", "program": "The DFT code and BoltzTraP2 26.3.1", "known_error": "In our tests on 28 metals, its plasma frequencies missed the measured ones by 13% in the median and were mostly too high, most of all in the magnets Fe and FeSn, at 1.7 and 2.6 times the measured."}, "notes": ["BoltzTraP2 interpolated the bands from 108 irreducible k-points. The sums over the Fermi surface are at 300 K, without spin–orbit coupling. The plasma frequency is Drude's, unscreened. All electrons are taken to have one mean free path λ, which isn't calculated. Correlations that make electrons heavier are left out.", "These are the figures of the magnetic order that is given, and can change much with that order.", "The remaining notes are on the crystal's structure and ground state.", "r²SCAN can give a metal moments that are too large, or that the real one lacks, and can choose the wrong order."], "values": {"plasma_frequency_eV": 2.32, "rms_fermi_velocity_1e5_m_per_s": 2.73, "resistivity_times_mean_free_path_1e-16_ohm_m2": 25.7, "lowest_plasma_frequency_eV": 1.72, "highest_plasma_frequency_eV": 3.19, "resistivity_times_mean_free_path_along_best_axis_1e-16_ohm_m2": 13.8, "resistivity_times_mean_free_path_along_worst_axis_1e-16_ohm_m2": 45.5, "spin_polarisation_of_current_percent": 43}, "structure": {"cell": {"a": 7.216, "c": 3.835}, "sites": [["Sc", "3f", 0.414, 0, 0], ["Sc", "3g", 0.7466, 0, 0.5], ["Cu", "1a", 0, 0, 0], ["P", "2d", "1/3", "2/3", 0.5]], "relaxed_in": "r²SCAN", "starting_structure": "a calculated one from the Alexandria database"}, "ground_state": {"method": "r²SCAN", "program": "dft", "energy_above_hull_meV_per_atom": 59, "magnetic_order": "ferromagnetic"}, "notes_on_the_results": {"notes": ["The plasma frequency is 1.72 eV in the ab plane and 3.19 along c, with a root mean square of 2.32.", "The resistivity times λ is 45.5 × 10⁻¹⁶ Ω m² in the ab plane and 13.8 along c, with a harmonic mean of 25.7.", "The mean plasma frequency is 1.96 eV for the majority spin and 1.24 eV for the minority spin, which add in squares. In these sums the two spins have 0.42 and 0.11 states per eV and atom, with root-mean-square velocities of 2.58 and 3.24 × 10⁵ m/s. With one relaxation time, the current's spin polarisation is 43%, in favour of the majority spin."]}, "run_times": {"this_property": ["r²SCAN single point with band energies, 3 runs (9 atoms, 637 k-points, spin-polarised): from 15 s (bands at 108 k-points) to 43 s (bands at 320 k-points) on 16 vCPUs, summing to 95 s.", "BoltzTraP2, band interpolation and Boltzmann transport, 2 runs (9 atoms, 13 bands): 5 s (108 irreducible k-points) and 6 s (56 irreducible k-points) on 4 vCPUs (Intel Xeon).", "Together these used 26 vCPU-minutes."]}}